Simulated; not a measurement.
{"formula": "Rb6Au2I3Br", "space_group": "C2/m", "property": "relaxed structure and formation energy", "method": {"name": "r²SCAN+rVV10", "program": "our DFT code"}, "notes": ["A learned potential took the relaxation's first steps, and DFT finished it. No distortion of lower symmetry was looked for, except any that an order of spins or orbitals brings, so the crystal may be unstable against one.", "The values with spin–orbit coupling rest on a further run, with no atom moved. All the others leave it out. In our tests on six compounds, our DFT code and VASP differed by 0.01 eV per atom on average in the coupling's effect on the formation energy.", "The hull is built from a list of measured and predicted phases of these elements, in the same method. Most of those were relaxed by a learned potential and then loosely by DFT, which in a few left the potential's cell as it was.", "In our tests the cohesive energies of 22 transition metals missed by 0.4 eV per atom on average, and a compound carries its elements' errors in proportion.", "A label such as Rb1 counts that element's sites, in the structure's order.", "The formation energy is relative to bcc Rb, fcc Au, solid I₂ and solid Br₂.", "Our list of phases has no other structure of this formula, so none was compared.", "In our tests on compounds of Rh, Ir, Pd, Pt or Au with oxygen or a halogen, the gap in r²SCAN+rVV10 was typically 30 to 50% narrower than HSE06's, which may itself be too wide.", "With spin–orbit coupling a gap in r²SCAN+rVV10 is usually too narrow, so it needn't be nearer the real one than the gap without."], "structure": {"cell": {"a": 8.678, "b": 15.029, "c": 8.658, "beta": 109.51}, "sites": [["Rb", "4i", 0.2469, 0, 0.2342], ["Rb", "8j", 0.2434, 0.3344, 0.2333], ["Au", "4g", 0, 0.1665, 0], ["I", "2c", 0, 0, 0.5], ["I", "4h", 0, 0.3323, 0.5], ["Br", "2b", 0, 0.5, 0]], "relaxed_in": "r²SCAN+rVV10", "before_relaxation": {"source": "a calculated one from the Alexandria database", "space_group": "C2/m", "cell": {"a": 8.91, "b": 15.428, "c": 8.938, "beta": 109.4}, "sites": [["Rb", "4i", 0.2505, 0, 0.2387], ["Rb", "8j", 0.2437, 0.3354, 0.2375], ["Au", "4g", 0, 0.1663, 0], ["I", "2c", 0, 0, 0.5], ["I", "4h", 0, 0.3319, 0.5], ["Br", "2b", 0, 0.5, 0]]}}, "values": {"formation_energy_eV_per_atom": -1.228, "energy_above_hull_meV_per_atom": 44, "cohesive_energy_eV_per_atom": 2.77, "band_gap_eV": 3.55, "gap_is_direct": false, "least_direct_gap_eV": 3.69, "density_g_per_cm3": 4.27, "volume_Å3_per_atom": 44.35, "magnetic_order": "none", "formation_energy_with_spin_orbit_eV_per_atom": -1.198, "band_gap_with_spin_orbit_eV": 3.45, "least_direct_gap_with_spin_orbit_eV": 3.58, "dimensions_of_bonding": 3, "is_polar": false, "nearest_neighbours_Å": {"Rb–Br": 3.45, "Rb–Au": 3.47, "Rb–I": 3.61}, "neighbours": {"Rb1": "1 Br at 3.45 Å, 2 Au at 3.47 Å and 3 I (2 at 3.62 and 1 at 3.63 Å) [RbBrI₃, with angles of 88, 90 and 177°]", "Rb2": "1 Br at 3.45 Å, 2 Au at 3.47 Å and 3 I (2 at 3.61 and 1 at 3.62 Å) [RbBrI₃, with angles of 87, 88, 90 and 177°]", "Au": "6 Rb at 3.47 Å [octahedron]", "I1": "6 Rb (4 at 3.61 and 2 at 3.63 Å) [IRb₆ octahedron]", "I2": "6 Rb (2 at 3.61 and 4 at 3.62 Å) [IRb₆ octahedron]", "Br": "6 Rb at 3.45 Å [BrRb₆ octahedron]"}, "lowest_mixture_of_other_formulas": [{"formula": "RbI", "space_group": "Fm-3m", "share_of_atoms": 0.5, "formation_energy_eV_per_atom": -1.71, "structure_is_from": "the Materials Project"}, {"formula": "RbAu", "space_group": "Cmcm", "share_of_atoms": 0.333, "formation_energy_eV_per_atom": -0.26, "structure_is_from": "Alexandria"}, {"formula": "RbBr", "space_group": "Pm-3m", "share_of_atoms": 0.167, "formation_energy_eV_per_atom": -1.985, "structure_is_from": "the Materials Project"}], "energy_above_that_mixture_meV_per_atom": 44}, "notes_on_the_results": {"notes": ["The RbAu in the mixture lies 20 meV per atom below a measured form, which is in space group Pm-3m (COD 1517938).", "The RbBr in the mixture lies 3 meV per atom below its usual form, which is in space group Fm-3m (COD 9009737).", "No moments survive from a start with parallel spins.", "The band gap is indirect, from Γ to a point near k = (0.63, 0, −0.04). The least direct gap lies at a point near k = (0.63, 0, −0.04). Here k is in the reciprocal axes of the conventional cell."], "on_the_method": {"known_error": "On compounds with a large volume per atom in our tests, it missed measured formation enthalpies by 0.06 eV per atom and volumes by 1.7% on average. Its competing phases and elements may have used any of our builds. Put on one zero, their energies agreed within 0.13 meV per atom in nine of ten, but about one magnetic run in fifty ended in another state."}}, "run_times": {"relaxation_and_ground_state": ["The learned potential PET-MAD, first guess at the structure, which DFT may not use (12 atoms): 16 s on 4 vCPUs (Intel Xeon).", "Our DFT code, r²SCAN+rVV10 single point (12 atoms, 3×3×3 k-mesh, spin-polarised): 14 s on 16 vCPUs (Intel Xeon).", "Our DFT code, r²SCAN+rVV10 single point (12 atoms, 18 k-points): 17 s on 4 vCPUs (Intel Xeon).", "Our DFT code, r²SCAN+rVV10 relaxation, 2 runs (12 atoms): 11 s (3×3×3 k-mesh, 7 steps) and 18 s (80 k-points, 2 steps) on 16 vCPUs (Intel Xeon).", "Our DFT code, r²SCAN+rVV10 single point with band energies, 3 runs (12 atoms, 3×3×3 k-mesh): from 8 s (bands at 17 k-points) to 33 s (bands at 76 k-points) on 16 vCPUs (Intel Xeon), summing to 54 s.", "Our DFT code, r²SCAN+rVV10+SOC single point with band energies, 2 runs (12 atoms, 18 k-points): 17 s (with a search for the band edges over many further k-points) and 19 s (bands at 12 k-points) on 16 vCPUs (Intel Xeon).", "Together these used 38 vCPU-minutes."]}}